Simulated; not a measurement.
{"formula": "TiSn3O8", "space_group": "Immm", "property": "point defect", "of": {"defect": "O vacancy", "site": ["O", "8m", 0.2392, 0, 0.1906]}, "method": {"name": "r²SCAN supercell at one k-point, searched from several starting structures in PBEsol, corrected for its size, and set against HSE06's band edges, with the energies of the states that are stable or nearly so from a larger supercell of 252 atoms", "program": "VASP 6.6.1, with our DFT code for the band edges and the permittivity, and pydefect 0.10.1 for the correction", "known_error": "Seven anion vacancies' levels were 0.6 eV from measured ones on average; formation energies were 0.5 eV off for Schottky and Frenkel pairs, nearly all in halides, and a like calculation of neutral oxygen vacancies was 0.8 eV off; those tests had no larger supercell."}, "notes": ["An element's sites are numbered in the order in which the structure lists them. In such a compound of Ti, HSE06's gap may be too wide as well as too narrow, and the levels' depths err with it. The edges' error also passes into the formation energies of charged states, and of those with a shallow or localised carrier.", "The remaining notes are on the crystal's structure and ground state.", "The gap in r²SCAN is typically 20 to 30% too narrow, by our tests."], "caution": "Some of these results are doubtful; see the notes after them.", "values": {"host_band_gap_eV": 3.76, "stable_charges": [2, 0], "further_charges_may_be_stable": true, "transition_levels": [{"charges": "+2/0", "above_valence_band_eV": 2.55, "below_conduction_band_eV": 1.21}], "formation_energy_with_fermi_level_at_valence_band_top_eV": {"+2": -3.39, "+1": -0.66, "0": 1.71}, "formation_energy_with_fermi_level_in_mid_gap_eV": 0.37, "growth_for_these_energies": {"favours_the_defect": "most", "chemical_potentials_from_elements_at_0_K_eV": {"O": -2.8}, "in_equilibrium_with": ["the phases into which the crystal would decompose, in its place", "elemental Sn", "solid TiO₂ from the Materials Project"]}, "opposite_growth": {"chemical_potentials_from_elements_at_0_K_eV": {"O": -1.1}, "in_equilibrium_with": ["the phases into which the crystal would decompose, in its place", "O₂ gas at 1000 K and 1 bar"], "adds_to_formation_energy_eV": 1.7}, "capture_of_a_carrier": {"charge_before": 0, "captures": "hole", "zero_phonon_line_eV": 2.37, "relaxation_energy_eV": 1.31, "mean_phonon_energy_meV": 44, "huang_rhys_factor": 29.9, "classical_barrier_to_nonradiative_capture_eV": 0.21, "emission_peak_if_radiative_eV": 1.06, "emission_width_at_300_K_eV": 0.68}}, "structure": {"cell": {"a": 6.291, "b": 6.669, "c": 6.681}, "sites": [["Ti", "2a", 0, 0, 0], ["Sn", "2b", 0, 0.5, 0.5], ["Sn", "4f", 0.2492, 0.5, 0], ["O", "4g", 0, 0.2997, 0], ["O", "4h", 0, 0.1964, 0.5], ["O", "8m", 0.2392, 0, 0.1906]], "relaxed_in": "r²SCAN", "starting_structure": "an ordered model of a disordered alloy, made by putting other elements into a structure from the Materials Project or the Crystallography Open Database and relaxing it with the learned potential PET-OMat"}, "ground_state": {"method": "r²SCAN", "program": "our DFT code", "energy_above_hull_meV_per_atom": 28, "magnetic_order": "none"}, "notes_on_the_results": {"notes": ["Charges from +2 to 0 were calculated, in a supercell of 96 atoms whose images lie 11.3 Å apart. There, at one mean-value k-point, away from Γ, VASP relaxed 22 defect structures with PBEsol, and then, with r²SCAN, the best at each charge that the defect held. A relaxation stops, often at its first step in the second functional, once it is predicted to gain under 4 meV more in the first or 8 meV in the second, and that gain is counted. One that runs out of steps may have up to 50 meV left. The size correction (after Kumagai and Oba) uses a static permittivity of 19 to 23 by axis. Each of three sites of O had its own search through the charges. The numbers here are for the site O3, on which the defect costs least in r²SCAN, to within 0.1 eV, in mid-gap.", "Aligned by the mean electrostatic potential, HSE06's valence-band top lies 0.83 eV below r²SCAN's, and its conduction-band bottom 0.48 eV above r²SCAN's, whose gap is 2.46 eV with the supercell's settings. These values leave out spin–orbit coupling, which hardly changes the ground state's gap. Unless it is said below, a deep level stays put while those edges move, so its depth changes by that edge's shift.", "With r²SCAN, VASP also relaxed the states that are stable or nearly so in a larger supercell, of 252 atoms whose images lie 14.8 Å apart, and corrected them likewise. That changed their energies by −0.10 eV at +2, −0.03 eV at +1 and +0.02 eV at 0. The results include those changes, while the structures, the relaxation that follows a capture and any other state's energy are the first cell's. Counting from the valence-band top, the first cell alone gave (+2/0) at 2.49 eV.", "The level (+2/0) takes more than one electron at once (negative U), and there the charge +1 lies 0.18 eV higher.", "At a charge of +2, its nearest Ti (at first 1.97 Å away) moves about 0.3 Å outwards, and its 2 nearest Sn (at first 2.07 Å away) move about 0.2 Å outwards. At a charge of 0, its nearest Ti (at first 1.97 Å away) moves about 0.3 Å outwards, and its 2 nearest Sn (at first 2.07 Å away) move about 0.25 Å inwards.", "These energies put the crystal 28 meV per atom above its competing phases of other formulas, which is within the functional's error, so it is taken as level with them, which narrows the chemical potentials' range or fixes them.", "At a charge of 0 the defect can capture a hole from the valence-band top, which frees 2.37 eV. The atoms then move, by 4.7 amu^½ Å in mass-weighted distance, and give 1.31 eV to phonons, so the emission peaks at 1.06 eV. Of that relaxation, 0.33 eV is the correction for the cell's size, mostly for the ions' polarisation beyond it. The motion and its forces are only those within the cell. By the forces that set off that motion, the phonons' mean energy is 44 meV, and so the Huang–Rhys factor is 30. That makes the band 0.56 eV wide at half its height in the cold, and 0.68 eV at 300 K. The two states' parabolas cross 0.21 eV up, which is the classical barrier to capture without light. Any error in HSE06's gap passes into these energies. This capture is at the level (+1/0), 2.37 eV above the valence-band top and 1.40 eV below the conduction-band bottom. That isn't among the levels above, since the state at a charge of +1 misses being stable by 0.18 eV where it comes nearest. In that state, with one unpaired electron and 34% of the atoms' spin on two Sn, its nearest Ti (at first 1.97 Å away) moves about 0.25 Å outwards, and its 2 nearest Sn (at first 2.07 Å away) move by under 0.05 Å on average. Stiff modes rule the phonons' mean energy, so the Huang–Rhys factor is a lower bound. The hole is taken from its band's edge, though by this method it first traps itself in this crystal, by 0.26 eV, which would lower the zero-phonon line by as much. In our tests in GaN, this method's emission peaks were 0.15 to 0.9 eV too low.", "No run was made at a negative charge, since the search stops where PBEsol shows no level of the defect's own for more electrons, so such a state isn't ruled out.", "The levels on the other sites are only for information, and are from r²SCAN's energies in the first supercell, counted from HSE06's valence-band top. On O1 it costs 0.16 eV more in mid-gap, and has (+2/0) at 2.33 eV. On O2 it costs 0.53 eV more in mid-gap, and has (+2/0) at 2.21 eV; (0/−1) at 3.47 eV; (−1/−2) at 3.74 eV. Another site is within 0.1 eV of the cheapest somewhere in the gap, and its donor, acceptor and deepest levels may differ from the reported site's by over 0.25 eV, so the real crystal may have both sites' levels.", "O₂ is taken as no richer than at 1000 K and 1 bar, and all else is at 0 K. With the Fermi level less than 1.70 eV above the valence-band top its energy is below zero, so it would form until it had pushed the Fermi level back."]}, "run_times": {"this_property": ["Our DFT code, r²SCAN single point (12 atoms, 4×4×4 k-mesh): 6 s on 4 vCPUs (Intel Xeon Platinum 8375C).", "Our DFT code, HSE06 single point with band energies (12 atoms, 4×4×4 k-mesh, bands at 1 k-point): 25 s on 16 vCPUs (Intel Xeon).", "Our DFT code, r²SCAN single point with band energies (12 atoms, 5×5×5 k-mesh, bands at 4 k-points): 8 s on 4 vCPUs (Intel Xeon 6975P-C).", "Our DFT code, r²SCAN DFPT Γ-point phonons, permittivity and Born charges with their ground state (12 atoms, 108 k-points, further k-points of its own for the field's response): 29 s on 16 vCPUs (Intel Xeon).", "pydefect, finite-size charge corrections, 28 runs: 2 to 3 s each on 4 vCPUs (AMD EPYC), summing to 59 s.", "Its runs, timed or not, include those on the perfect crystal, and any on an element, but not those behind its hull of competing phases."]}}